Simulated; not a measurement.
{"formula": "Sc4Te5S", "space_group": "C2/m", "property": "Seebeck coefficient against doping and temperature", "of": {"carriers": "holes"}, "method": {"name": "Boltzmann equation at a constant relaxation time, on r²SCAN's bands with spin–orbit coupling and without rVV10", "program": "The DFT code and BoltzTraP2 26.3.1", "known_error": "In our tests on six undoped semimetals at 300 K, it had the wrong sign in four, and missed the measured coefficients by 9 to 177 μV/K. In later tests with the DFT code on ScAs and WSi₂, whose bands overlap by over 1 eV, it had the right signs, and missed their small coefficients by up to 7 μV/K. Our only test on a doped crystal whose bands overlap by over 0.1 eV in r²SCAN was Cu₃SbSe₄, which is really a semiconductor, and there it missed measured coefficients by up to 340 μV/K. Our checks add no k-points between the lines that a note describes, so a value can occasionally be off by several times what they show, above all where many bands cross near an edge, as in a supercell."}, "notes": ["Each mass is that of one parabolic band with as many holes and the same conductivity or Seebeck coefficient. Those are of the holes alone, and count the undoped crystal's own among them.", "The values without an axis are for grains of all orientations side by side. In so low a symmetry the axes are the conductivity's principal ones, which are found anew at each doping and temperature.", "While one sign of carrier conducts, the coefficient depends on how the relaxation time changes with energy, and not on its length. The second set of values has scattering in proportion to the density of states, which in doped crystals missed measurements by more, nearly always falling short, and sometimes had the wrong sign. Among undoped semimetals it had the measured sign in CoSi, NbP, NbAs, TaAs and ScAs, but on r²SCAN's bands not in Fe₂VAl.", "Doping only moves the Fermi level in the static crystal's bands, which is crude at 10²¹ per cm³. Phonon drag and polarons are left out, and whether the crystal can be so doped or so heated isn't calculated."], "caution": "Some of these results are doubtful; see the notes after them.", "structure": {"cell": {"a": 17.528, "b": 3.977, "c": 8.124, "beta": 102.8}, "sites": [["Sc", "4i", 0.1618, 0, 0.5834], ["Sc", "4i", 0.4986, 0, 0.2582], ["Te", "2a", 0, 0, 0], ["Te", "4i", 0.3338, 0, 0.6741], ["Te", "4i", 0.3352, 0, 0.1658], ["S", "2c", 0, 0, 0.5]], "relaxed_in": "r²SCAN+rVV10", "starting_structure": "a calculated one from the Alexandria database"}, "values": {"net_doping_per_cm3": [1e+18, 1e+19, 1e+20, 1e+21], "seebeck_coefficient_microvolt_per_K": {"300 K": [12, 12, 12, 11], "600 K": [4, 4, 7, 15], "900 K": [-5, -5, -1, 15]}, "seebeck_coefficient_with_scattering_by_density_of_states_microvolt_per_K": {"300 K": [-10, -10, -8, 6], "600 K": [-20, -20, -18, 0], "900 K": [-26, -26, -24, -10]}, "seebeck_coefficient_by_axis_microvolt_per_K": {"best conducting": {"300 K": [13, 14, 16, 18], "600 K": [8, 8, 12, 26], "900 K": [3, 4, 7, 28]}, "second": {"300 K": [3, 3, 3, 7], "600 K": [-14, -14, -11, 4], "900 K": [-28, -28, -25, -6]}, "third": {"300 K": [23, 22, 18, -1], "600 K": [25, 24, 22, 3], "900 K": [13, 13, 14, 9]}}, "conductivity_over_relaxation_time_1e18_per_ohm_m_s": {"300 K": [42, 42, 44, 51], "600 K": [44, 44, 45, 51], "900 K": [48, 48, 48, 51]}, "conductivity_over_relaxation_time_by_axis_1e18_per_ohm_m_s": {"best conducting": {"300 K": [60, 60, 62, 83], "600 K": [65, 65, 66, 82], "900 K": [71, 71, 72, 83]}, "second": {"300 K": [41, 41, 42, 42], "600 K": [43, 43, 42, 43], "900 K": [46, 45, 45, 42]}, "third": {"300 K": [26, 26, 28, 28], "600 K": [25, 25, 26, 29], "900 K": [26, 26, 26, 29]}}, "undoped_seebeck_coefficient_microvolt_per_K": {"300 K": 12, "600 K": 4, "900 K": -5}, "undoped_seebeck_coefficient_with_scattering_by_density_of_states_microvolt_per_K": {"300 K": -10, "600 K": -20, "900 K": -26}, "undoped_seebeck_coefficient_by_axis_microvolt_per_K": {"best conducting": {"300 K": 13, "600 K": 8, "900 K": 3}, "second": {"300 K": 3, "600 K": -14, "900 K": -28}, "third": {"300 K": 23, "600 K": 25, "900 K": 13}}, "undoped_conductivity_over_relaxation_time_1e18_per_ohm_m_s": {"300 K": 42, "600 K": 44, "900 K": 48}, "undoped_conductivity_over_relaxation_time_by_axis_1e18_per_ohm_m_s": {"best conducting": {"300 K": 60, "600 K": 65, "900 K": 71}, "second": {"300 K": 41, "600 K": 43, "900 K": 46}, "third": {"300 K": 26, "600 K": 25, "900 K": 26}}, "undoped_carriers_of_each_sign_per_cm3": {"300 K": 3.2e+20, "600 K": 3.8e+20, "900 K": 4.7e+20}, "fermi_level_below_the_valence_band_top_eV": {"300 K": [0.23, 0.23, 0.25, 0.37], "600 K": [0.23, 0.23, 0.24, 0.36], "900 K": [0.22, 0.22, 0.23, 0.36]}, "conductivity_mass_in_electron_masses": {"300 K": [0.41, 0.41, 0.43, 0.74], "600 K": [0.51, 0.51, 0.53, 0.78], "900 K": [0.62, 0.63, 0.64, 0.86]}, "seebeck_mass_in_electron_masses": {"300 K": [1.0, 1.0, 0.99, 0.86], "600 K": [0.96, 0.95, 0.94, 0.8], "900 K": [0.92, 0.92, 0.91, 0.81]}, "highest_power_factor_over_relaxation_time_1e10_W_per_m_K2_s": {"300 K": 0.66, "600 K": 1.2, "900 K": 1.2}, "doping_at_that_power_factor_per_cm3": {"300 K": 1e+20, "600 K": 1e+21, "900 K": 1e+21}, "seebeck_coefficient_at_that_power_factor_microvolt_per_K": {"300 K": 12, "600 K": 15, "900 K": 15}, "overlap_of_these_bands_eV": 0.61}, "ground_state": {"method": "r²SCAN+rVV10", "program": "dft", "energy_above_hull_meV_per_atom": 108, "magnetic_order": "none"}, "notes_on_the_results": {"notes": ["The undoped crystal's own electrons and holes change the coefficient by 10 μV/K or more up to 10²¹ per cm³ at 300 K, up to 10²¹ at 600 K and up to 10²¹ at 900 K, and the second set's often at heavier doping and lower temperature too. Those values, of which some even have their sign reversed, hang on the overlap, and on giving electrons and holes the same relaxation time. r²SCAN can close a real gap.", "The bands have an overlap of 0.61 eV, against an overlap of 0.53 eV without spin–orbit coupling. A narrow gap or an overlap can change much with the method, and these results with it.", "Within 0.3 eV of their top, the valence bands have maxima at Γ (one valley), at a point near k = (0.02, 0, 0.33) (2 valleys, 0.11 eV lower), at the zone-boundary point k = (1, 0, −0.5) (one valley, 0.12 eV lower) and at a point near k = (0.01, 0.11, −0.06) (2 valleys, 0.22 eV lower). Here k is in the reciprocal axes of the conventional cell. Valleys with a barrier of under 15 meV between them count as one. Where two bands cross, the interpolation can make the crossing look like a valley.", "The sums count the calculated bands' states within 1.2 eV of the band edges, with BoltzTraP2's limit on the Fermi function's argument (fd._FD_XMAX) set to 60. For the second set, our script finds the mean squared velocity at each energy in bins of 0.005 meV, on up to eight randomly shifted k-meshes.", "BoltzTraP2 interpolated the bands from 2,305 k-points that symmetry leaves distinct, and misses further points near the edges by about 3 meV. The crystal's lattice planes lie up to 8.5 Å apart, so each k-point near a band edge was put on a line of 16 across the zone, at right angles to those planes. As a check, the sums were repeated with lines of half as many, and with a Fourier series that is smoother from one line to the next, and on a coarser mesh of the interpolated bands, each time with other random shifts. That changes the given tables of Seebeck coefficients and conductivities by 1% or less, with a coefficient's size taken as at least 86 μV/K and at most 500.", "If the real crystal has a gap, even HSE06 may leave it too narrow or closed, since the structure was relaxed without one, which can move the bonds that set it.", "The undoped values hang on the overlap, and the coefficient above all on the assumption that electrons and holes have the same relaxation time. At 300 and 600 K the two sets disagree even in its sign, so the bands alone don't settle it.", "The highest power factor is sought among the dopings of 10¹⁷ to 10²¹ per cm³ that give the coefficient the carriers' own sign, and leave the Fermi level within 0.5 eV of the overlap. At 600 and 900 K it is still rising at one of those limits. At 300, 600 and 900 K its coefficient is under 100 μV/K in size, so the carriers' own conduction of heat would leave a poor thermoelectric."]}, "run_times": {"this_property": ["r²SCAN single point (10 atoms, 36 k-points): 10 s on 4 vCPUs (Intel Xeon Platinum 8175M).", "r²SCAN single point (10 atoms, 405 k-points): 7 s on 16 vCPUs (AMD EPYC).", "r²SCAN single point with band energies (10 atoms, 160 k-points, bands at 239 k-points): 30 s on 16 vCPUs (Intel Xeon).", "r²SCAN single point with band energies, 2 runs (10 atoms, 160 k-points): 26 s (bands at 11 k-points) and 31 s (bands at 21 k-points) on 4 vCPUs (Intel Xeon).", "r²SCAN+SOC single point with band energies, 5 runs (10 atoms, 192 k-points): from 24 s (bands at 50 k-points) to 91 s (bands at 227 k-points) on 16 vCPUs, summing to 4.0 min.", "r²SCAN+SOC single point with band energies, 7 runs (10 atoms, 192 k-points): from 2.0 min (bands at 216 k-points) to 3.2 min (bands at 217 k-points) on 16 vCPUs (Intel Xeon), summing to 18 min.", "BoltzTraP2, band interpolation and Boltzmann transport, 3 runs (10 atoms, 13 bands): from 82 s (1,925 irreducible k-points) to 2.1 min (2,305 irreducible k-points) on 16 vCPUs, summing to 5.6 min.", "BoltzTraP2, band interpolation and Boltzmann transport (10 atoms, 13 bands, 2,305 irreducible k-points): 84 s on 4 vCPUs (AMD EPYC).", "BoltzTraP2, band interpolation and search for valleys (10 atoms, 13 bands, 796 irreducible k-points): 37 s on 4 vCPUs (AMD EPYC).", "Together these used 7.7 vCPU-hours."]}}